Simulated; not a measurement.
{"formula": "BaMgP2O7", "space_group": "P2_1/c", "property": "orbital make-up of the electronic states", "method": {"name": "r²SCAN, with Löwdin's projections of the states", "program": "our DFT code", "known_error": "In our tests on 61 crystals, our DFT code and VASP agreed within 0.05 eV on a centre and 1 point on a share nine times in ten, but another choice of orbitals often changes a share by 10 to 60% of itself, and typically moves a centre by 0.1 eV, or by 0.3 for an early metal's d and 0.7 for a metal's p."}, "notes": ["Our DFT code projects the states on free atoms' orbitals, made orthogonal by Löwdin's method, and our own script averages over energy, so counts and shares are approximate.", "A shell's centre is the mean energy of the middle 80% of its filled states, over all its element's atoms, and its marks are the means around their 10% and 90% points. Its count includes its share of the bonds, so a formally empty shell has one too.", "What a shell has below the lowest energy that is counted, as in the 2s bands of N, O and F, is left out, so its count can be short.", "Energies are from the valence-band top, and states are counted down to −12 eV, or −17 for Ba 5p. A shell may have gaps between its marks, so its centre is a mean and needn't be a level. Weight in a distant band can pull a mark far out, and the centre too.", "The shares of the highest filled and the lowest empty state are means over any states that are degenerate with them. Those within 0.3 eV can differ, since a flatter band nearby can outweigh that state.", "The empty d shell of Ba is projected on for the shares, and not for the counts.", "The d shell of Ba is wide enough to take in part of the neighbours' states, so its weight in the filled states can be too high.", "These states are calculated without spin–orbit coupling, which would split Ba 5p.", "The remaining notes are on the crystal's structure and ground state.", "The gap in r²SCAN is typically 20 to 30% too narrow, by our tests."], "caution": "Some of these results are doubtful; see the notes after them.", "values": {"filled_shells": {"Ba 5p": {"electrons_per_atom": 6.0, "centre_eV": -9.89, "lower_mark_eV": -10.1, "upper_mark_eV": -8.4}, "P 3p": {"electrons_per_atom": 1.1, "centre_eV": -4.92, "lower_mark_eV": -8.4, "upper_mark_eV": -2.4}, "O 2p": {"electrons_per_atom": 5.1, "centre_eV": -2.5, "lower_mark_eV": -6.1, "upper_mark_eV": -0.4}}, "shares_within_0.3_eV_of_the_valence_band_top_percent": {"O 2p": 97, "Ba 5d": 1, "the rest": 2}, "shares_within_0.3_eV_of_the_conduction_band_bottom_percent": {"Ba 5d": 11, "O 2p": 3, "P 3p": 2, "the rest": 84}, "shares_of_the_highest_filled_state_percent": {"O 2p": 98, "the rest": 1}, "shares_of_the_lowest_empty_state_percent": {"Ba 5d": 10, "O 2p": 1, "P 3p": 1, "the rest": 88}}, "structure": {"cell": {"a": 5.494, "b": 8.567, "c": 13.722, "beta": 112.14}, "sites": [["Ba", "4e", 0.0569, 0.3737, 0.2967], ["Mg", "4e", 0.3339, 0.1643, 0.1243], ["P", "4e", 0.3047, 0.6848, 0.5182], ["P", "4e", 0.3978, 0.5615, 0.1683], ["O", "4e", 0.0664, 0.655, 0.4189], ["O", "4e", 0.2543, 0.6423, 0.0554], ["O", "4e", 0.2934, 0.6353, 0.2471], ["O", "4e", 0.3094, 0.0978, 0.2917], ["O", "4e", 0.3266, 0.5774, 0.6095], ["O", "4e", 0.3244, 0.1084, 0.6531], ["O", "4e", 0.4385, 0.1888, 0.9997]], "relaxed_in": "r²SCAN", "starting_structure": "a measured one from the Crystallography Open Database"}, "ground_state": {"method": "r²SCAN", "program": "our DFT code", "energy_above_hull_meV_per_atom": 0, "magnetic_order": "none"}, "notes_on_the_results": {"notes": ["The highest energy at which Ba 5p holds most of the states is −9.74 eV, and the next band begins 0.40 eV above that.", "The rest of the states lies in shells that aren't named, such as most elements' outer s, or in no orbital, as between the atoms. At the conduction-band bottom it is so large that the named shells are a poor description. Most metals' empty p shells aren't projected on, so their neighbours' counts and shares take in part of that weight."]}, "run_times": {"this_property": ["Our DFT code, r²SCAN single point with density of states, 2 runs (44 atoms, 45 k-points, 350-point k-mesh for the density of states): 89 s each on 16 vCPUs (AMD EPYC).", "Of these, the runs added for the analysis of the shells (methods run: r²SCAN) used 24 vCPU-minutes.", "Of these, the runs added for the analysis of the band edges (methods run: r²SCAN) used 24 vCPU-minutes.", "A calculation may also rest on runs that weren't added for it."]}}